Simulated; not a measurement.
{"formula": "SrAg2F8", "space_group": "I422", "property": "orbital make-up of the electronic states", "method": {"name": "r²SCAN, with Löwdin's projections of the states", "program": "our DFT code", "known_error": "In our tests on 61 crystals, our DFT code and VASP agreed within 0.05 eV on a centre and 1 point on a share nine times in ten, but another choice of orbitals often changes a share by 10 to 60% of itself, and typically moves a centre by 0.1 eV, or by 0.3 for an early metal's d and 0.7 for a metal's p."}, "notes": ["Our DFT code projects the states on free atoms' orbitals, made orthogonal by Löwdin's method, and our own script averages over energy, so counts and shares are approximate.", "A shell's centre is the mean energy of the middle 80% of its filled states, over all its element's atoms, and its marks are the means around their 10% and 90% points. Its count includes its share of the bonds, so a formally empty shell has one too.", "What a shell has below the lowest energy that is counted, as in the 2s bands of N, O and F, is left out, so its count can be short.", "Energies are from the valence-band top, and states are counted down to −12 eV. A shell may have gaps between its marks, so its centre is a mean and needn't be a level. Weight in a distant band can pull a mark far out, and the centre too.", "The shares of the highest filled and the lowest empty state are means over any states that are degenerate with them. Those within 0.3 eV can differ, since a flatter band nearby can outweigh that state.", "The rest of the states lies in shells that aren't named, such as most elements' outer s, or in no orbital, as between the atoms. Most metals' empty p shells aren't projected on, so their neighbours' counts and shares take in part of that weight.", "The empty d shell of Sr is projected on for the shares, and not for the counts.", "The d shell of Sr is wide enough to take in part of the neighbours' states, so its weight in the filled states can be too high.", "The remaining notes are on the crystal's structure and ground state.", "In our tests on oxides and fluorides of Cu or Ag that is beyond divalent, the gap in r²SCAN was typically 45 to 65% narrower than HSE06's, which may itself be too wide."], "values": {"filled_shells": {"Ag 4d": {"electrons_per_atom": 8.9, "centre_eV": -2.94, "lower_mark_eV": -5.2, "upper_mark_eV": -0.4}, "F 2p": {"electrons_per_atom": 5.6, "centre_eV": -2.01, "lower_mark_eV": -4.5, "upper_mark_eV": -0.5}}, "shares_within_0.3_eV_of_the_valence_band_top_percent": {"F 2p": 59, "Ag 4d": 39, "the rest": 2}, "shares_within_0.3_eV_of_the_conduction_band_bottom_percent": {"F 2p": 52, "Ag 4d": 44, "Sr 4d": 1, "the rest": 3}, "shares_of_the_highest_filled_state_percent": {"F 2p": 61, "Ag 4d": 37, "the rest": 2}, "shares_of_the_lowest_empty_state_percent": {"F 2p": 49, "Ag 4d": 44, "Sr 4d": 2, "the rest": 4}}, "structure": {"cell": {"a": 5.582, "c": 11.26}, "sites": [["Ag", "4d", 0, 0.5, 0.25], ["Sr", "2a", 0, 0, 0], ["F", "16k", 0.1703, 0.3194, 0.8684]], "relaxed_in": "r²SCAN", "starting_structure": "a calculated one, made by putting other elements into a structure from the Materials Project or the Crystallography Open Database and relaxing it with the learned potential PET-OMat"}, "ground_state": {"method": "r²SCAN", "program": "our DFT code", "energy_above_hull_meV_per_atom": 0, "magnetic_order": "none"}, "run_times": {"this_property": ["Our DFT code, r²SCAN single point with density of states, 2 runs (11 atoms, 5×5×5 k-mesh, 11×11×11 k-mesh for the density of states): 15 to 17 s each on 16 vCPUs (AMD EPYC).", "Of these, the runs added for the analysis of the shells (methods run: r²SCAN) used 4.0 vCPU-minutes.", "Of these, the runs added for the analysis of the band edges (methods run: r²SCAN) used 4.5 vCPU-minutes.", "A calculation may also rest on runs that weren't added for it."]}}